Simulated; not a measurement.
{"formula": "LiBaYO3", "space_group": "Cmcm", "property": "spin–orbit splittings at the band edges", "method": {"name": "r²SCAN with spin–orbit coupling", "program": "dft", "known_error": "In our tests on 11 semiconductors with no atom heavier than tellurium, r²SCAN's split-off energies were typically 5% under the measured ones (in Carrier and Wei, arXiv:cond-mat/0403409), while its gaps are usually too narrow, and its spin splittings have had only one test against measurement (Sakano et al., arXiv:1205.3005)."}, "notes": ["The bands, and so the gap, were made self-consistent with spin–orbit coupling, with no atom moved.", "The crystal has an inversion, which with time reversal keeps every level twofold, so no band's spins are split.", "Coordinates of k are in the reciprocal axes of the conventional cell.", "The remaining notes are on the crystal's structure and ground state.", "The gap in r²SCAN is typically 20 to 30% too narrow, by our tests."], "caution": "Some of these results are doubtful; see the notes after them.", "structure": {"cell": {"a": 3.493, "b": 11.557, "c": 8.696}, "sites": [["Li", "4c", 0, 0.4677, 0.25], ["Ba", "4c", 0, 0.7408, 0.25], ["Y", "4a", 0, 0, 0], ["O", "4c", 0, 0.056, 0.25], ["O", "8f", 0, 0.3802, 0.0668]], "relaxed_in": "r²SCAN", "starting_structure": "a calculated one from the Alexandria database"}, "values": {"r²SCAN_gap_without_the_coupling_eV": 3.59, "r²SCAN_gap_with_the_coupling_eV": 3.58, "valence_top_at": "Γ", "conduction_bottom_at": "zone-boundary point k = (0, 1, 0)", "valence_spin_splitting_meV": 0, "valence_spin_splitting_coefficient_α_eV_Å": 0, "conduction_spin_splitting_meV": 0, "conduction_spin_splitting_coefficient_α_eV_Å": 0}, "ground_state": {"method": "r²SCAN", "program": "dft", "energy_above_hull_meV_per_atom": 0, "magnetic_order": "none"}, "notes_on_the_results": {"notes": ["Without the coupling, the valence edge at Γ has three levels within 138 meV. With it, the second pair of levels there lies 68 meV lower than the first, and the third 165 meV lower. The closest fit to one threefold level has a split-off energy of 79 meV. That doesn't count as a value, since without the coupling another level lies only 86 meV beyond them, and may be among those pairs.", "Without the coupling, the conduction edge isn't a threefold level that lies clear of the other bands, so it gets no split-off energy."]}, "run_times": {"this_property": ["r²SCAN+SOC single point with band energies (12 atoms, 81 k-points, with a search for the band edges over many further k-points): 11 s on 16 vCPUs (AMD EPYC)."]}}